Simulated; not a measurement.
{"material": "amorphous P₂Zr₂O₉ on GaN", "family": "amorphous insulators on GaN and silicon carbide", "design": {"channel": "GaN", "host": "Zr", "guest": "P", "share": 0.5, "nitrogen": 0}, "what": "one periodic stack of amorphous P₂Zr₂O₉ and GaN(0001), with two interfaces", "formula": "Ga120Zr16H18N120O81P16", "method": "Quenched from the melt with the learned potential PET-MAD, and partly relaxed in r²SCAN with the channel's inner planes held. The barriers use this stack's line-up, HSE06 edges for the channel, and dielectric-dependent PBE0 edges for the vibrating glass. The channel is two mirrored halves, whose backs are capped with hydrogen and face each other across a gap.", "check_against_measurements": {"summary": "Barriers for holes were compared with 18 photoemission values from three groups, mostly of simple oxides on GaN. A change of insulator within one group's values was 0.63 eV off, against 1.03 eV for predicting no change, but among the metal oxides alone it was hardly better than predicting no change. Barriers for electrons failed the same check (1.6 eV off, no better than no change), and oxynitrides, the interface's own dipole and the other properties are unchecked.", "properties": {"barrier for holes": {"bar": "missed, with an error in a change of 0.63 eV, where 0.5 was allowed and predicting no change gives 1.03", "least_change_taken_as_resolved": "0.65 eV"}}, "failed": {"barrier for electrons": "an error in a change of 1.63 eV, against a bar of 0.50 and 1.60 for predicting no change"}}, "known_limit": "Against 12 measured cases on GaN and SiC, ten of this method's conduction edges were within about 0.8 eV, as often high as low. MgO's was about 3 eV too low, and that of an oxide of Al and Ti 1.5 eV too high. So a change in the barrier for electrons between insulators was no better than predicting none.", "caveats": ["By our own rule, a cell is partly crystallised if its cations' strongest Bragg peak is over half a perfect crystal's. Glassy ones have 0.15 to 0.4 of it, and some lie between.", "The hybrid's gaps of these glasses can miss those of real films by about 2 eV either way. Silica's is 9.9 eV against a measured 8.9 (Afanas'ev and Stesmans, 2000), and MgO's barriers on GaN are 2.3 eV for holes and 0.1 for electrons, against a measured 1.2 and 2.8 (Supardan and colleagues, 2019)."], "against_photoemission": "This very pair wasn't compared. In the check's ZrO₂ on GaN, the insulator's conduction edge over the channel's valence edge is 0.32 eV below one group's measured value, and the barrier for holes is 0.75 eV above one group's measured value. This design may miss by another amount.", "quench_ps": 13.8, "partly_crystallised": false, "strongest_bragg_peak_of_the_cations": 0.245, "barriers_ev": {"electrons": 3.358, "holes": 1.105}, "r2scan_gap_at_one_k_point_ev": 2.007, "largest_force_left_ev_angstrom": 0.097, "structure_from_learned_potential": {"lattice_angstrom": [[9.567, 5.524, 0.0], [-9.567, 5.524, 0.0], [0.0, 0.0, 45.357]], "sites_fractional": [["Ga", 0.9967, 0.4954, 0.6164], ["Ga", 0.1598, 0.8282, 0.6179], ["Ga", 0.9971, 0.9961, 0.6206], ["Ga", 0.1691, 0.3328, 0.6193], ["Ga", 0.3321, 0.6626, 0.615], ["Ga", 0.3317, 0.1711, 0.62], ["Ga", 0.4993, 0.5023, 0.6224], ["Ga", 0.6643, 0.8331, 0.6155], ["Ga", 0.4996, 0.0006, 0.6208], ["Ga", 0.6554, 0.3177, 0.6167], ["Ga", 0.8278, 0.6618, 0.6143], ["Ga", 0.833, 0.1678, 0.6209], ["N", 0.1643, 0.6642, 0.6037], ["N", 0.3298, 0.9993, 0.6073], ["N", 0.1634, 0.1621, 0.6052], ["N", 0.335, 0.4971, 0.6037], ["N", 0.4972, 0.8346, 0.6027], ["N", 0.4976, 0.3356, 0.6048], ["N", 0.6627, 0.6645, 0.6039], ["N", 0.8336, 0.0022, 0.6055], ["N", 0.6673, 0.1586, 0.6034], ["N", 0.8246, 0.4892, 0.6037], ["N", 0.996, 0.831, 0.6034], ["N", 0.0002, 0.3306, 0.6052], ["Ga", 0.1667, 0.6668, 0.5608], ["Ga", 0.3338, 0.0006, 0.5625], ["Ga", 0.1664, 0.1658, 0.5621], ["Ga", 0.3341, 0.4989, 0.5613], ["Ga", 0.4997, 0.8344, 0.5607], ["Ga", 0.4993, 0.3344, 0.5618], ["Ga", 0.6646, 0.6653, 0.561], ["Ga", 0.8343, 0.0014, 0.562], ["Ga", 0.6671, 0.1647, 0.5611], ["Ga", 0.8318, 0.4977, 0.5607], ["Ga", 0.0001, 0.8344, 0.5609], ["Ga", 0.0001, 0.3321, 0.5618], ["N", 0.0, 0.5, 0.5472], ["N", 0.1667, 0.8333, 0.5472], ["N", 0.0, 0.0, 0.5472], ["N", 0.1667, 0.3333, 0.5472], ["N", 0.3333, 0.6667, 0.5472], ["N", 0.3333, 0.1667, 0.5472], ["N", 0.5, 0.5, 0.5472], ["N", 0.6667, 0.8333, 0.5472], ["N", 0.5, 0.0, 0.5472], ["N", 0.6667, 0.3333, 0.5472], ["N", 0.8333, 0.6667, 0.5472], ["N", 0.8333, 0.1667, 0.5472], ["Ga", 0.0, 0.5, 0.5041], ["Ga", 0.1667, 0.8333, 0.5041], ["Ga", 0.0, 0.0, 0.5041], ["Ga", 0.1667, 0.3333, 0.5041], ["Ga", 0.3333, 0.6667, 0.5041], ["Ga", 0.3333, 0.1667, 0.5041], ["Ga", 0.5, 0.5, 0.5041], ["Ga", 0.6667, 0.8333, 0.5041], ["Ga", 0.5, 0.0, 0.5041], ["Ga", 0.6667, 0.3333, 0.5041], ["Ga", 0.8333, 0.6667, 0.5041], ["Ga", 0.8333, 0.1667, 0.5041], ["N", 0.1667, 0.6667, 0.49], ["N", 0.3333, 1.0, 0.49], ["N", 0.1667, 0.1667, 0.49], ["N", 0.3333, 0.5, 0.49], ["N", 0.5, 0.8333, 0.49], ["N", 0.5, 0.3333, 0.49], ["N", 0.6667, 0.6667, 0.49], ["N", 0.8333, 1.0, 0.49], ["N", 0.6667, 0.1667, 0.49], ["N", 0.8333, 0.5, 0.49], ["N", 0.0, 0.8333, 0.49], ["N", 1.0, 0.3333, 0.49], ["Ga", 0.1667, 0.6667, 0.4468], ["Ga", 0.3333, 1.0, 0.4468], ["Ga", 0.1667, 0.1667, 0.4468], ["Ga", 0.3333, 0.5, 0.4468], ["Ga", 0.5, 0.8333, 0.4468], ["Ga", 0.5, 0.3333, 0.4468], ["Ga", 0.6667, 0.6667, 0.4468], ["Ga", 0.8333, 1.0, 0.4468], ["Ga", 0.6667, 0.1667, 0.4468], ["Ga", 0.8333, 0.5, 0.4468], ["Ga", 0.0, 0.8333, 0.4468], ["Ga", 1.0, 0.3333, 0.4468], ["N", 0.0, 0.5, 0.4327], ["N", 0.1667, 0.8333, 0.4327], ["N", 0.0, 0.0, 0.4327], ["N", 0.1667, 0.3333, 0.4327], ["N", 0.3333, 0.6667, 0.4327], ["N", 0.3333, 0.1667, 0.4327], ["N", 0.5, 0.5, 0.4327], ["N", 0.6667, 0.8333, 0.4327], ["N", 0.5, 0.0, 0.4327], ["N", 0.6667, 0.3333, 0.4327], ["N", 0.8333, 0.6667, 0.4327], ["N", 0.8333, 0.1667, 0.4327], ["Ga", 0.0, 0.5, 0.3896], ["Ga", 0.1667, 0.8333, 0.3896], ["Ga", 0.0, 0.0, 0.3896], ["Ga", 0.1667, 0.3333, 0.3896], ["Ga", 0.3333, 0.6667, 0.3896], ["Ga", 0.3333, 0.1667, 0.3896], ["Ga", 0.5, 0.5, 0.3896], ["Ga", 0.6667, 0.8333, 0.3896], ["Ga", 0.5, 0.0, 0.3896], ["Ga", 0.6667, 0.3333, 0.3896], ["Ga", 0.8333, 0.6667, 0.3896], ["Ga", 0.8333, 0.1667, 0.3896], ["N", 0.1667, 0.6667, 0.3754], ["N", 0.3333, 1.0, 0.3754], ["N", 0.1667, 0.1667, 0.3754], ["N", 0.3333, 0.5, 0.3754], ["N", 0.5, 0.8333, 0.3754], ["N", 0.5, 0.3333, 0.3754], ["N", 0.6667, 0.6667, 0.3754], ["N", 0.8333, 1.0, 0.3754], ["N", 0.6667, 0.1667, 0.3754], ["N", 0.8333, 0.5, 0.3754], ["N", 0.0, 0.8333, 0.3754], ["N", 1.0, 0.3333, 0.3754], ["H", 0.3333, 1.0, 0.353], ["H", 0.1667, 0.1667, 0.353], ["H", 0.3333, 0.5, 0.353], ["H", 0.5, 0.8333, 0.353], ["H", 0.6667, 0.6667, 0.353], ["H", 0.6667, 0.1667, 0.353], ["H", 0.8333, 0.5, 0.353], ["H", 0.0, 0.8333, 0.353], ["H", 1.0, 0.3333, 0.353], ["Ga", 0.0009, 0.5004, 0.0029], ["Ga", 0.1732, 0.8323, 0.0011], ["Ga", 0.9988, 0.9949, 0.0056], ["Ga", 0.1626, 0.3244, 0.002], ["Ga", 0.3357, 0.664, 0.0019], ["Ga", 0.3296, 0.1646, 0.0005], ["Ga", 0.5011, 0.4963, 0.9974], ["Ga", 0.6712, 0.8334, 0.9989], ["Ga", 0.5007, 0.0066, 0.001], ["Ga", 0.6711, 0.3367, 0.9997], ["Ga", 0.8342, 0.663, 0.0009], ["Ga", 0.8363, 0.1705, 0.9961], ["N", 0.1702, 0.6652, 0.015], ["N", 0.3327, 0.0016, 0.0154], ["N", 0.167, 0.1624, 0.0171], ["N", 0.3328, 0.4929, 0.0137], ["N", 0.5039, 0.8373, 0.0128], ["N", 0.5, 0.3292, 0.013], ["N", 0.6662, 0.6643, 0.0134], ["N", 0.8334, 0.0044, 0.0137], ["N", 0.6715, 0.1692, 0.0128], ["N", 0.8337, 0.4992, 0.0164], ["N", 0.0028, 0.8273, 0.0148], ["N", 0.9985, 0.3315, 0.0139], ["Ga", 0.1672, 0.6666, 0.0579], ["Ga", 0.3331, 0.0007, 0.0578], ["Ga", 0.1679, 0.1668, 0.0589], ["Ga", 0.3338, 0.4984, 0.057], ["Ga", 0.5013, 0.8345, 0.0568], ["Ga", 0.5002, 0.333, 0.0565], ["Ga", 0.6662, 0.6659, 0.0567], ["Ga", 0.8322, 0.0014, 0.0571], ["Ga", 0.6683, 0.1678, 0.0565], ["Ga", 0.8328, 0.4998, 0.0582], ["Ga", 0.0003, 0.8313, 0.0579], ["Ga", 0.9989, 0.332, 0.0572], ["N", 0.0, 0.5, 0.0714], ["N", 0.1667, 0.8333, 0.0714], ["N", 0.0, 0.0, 0.0714], ["N", 0.1667, 0.3333, 0.0714], ["N", 0.3333, 0.6667, 0.0714], ["N", 0.3333, 0.1667, 0.0714], ["N", 0.5, 0.5, 0.0714], ["N", 0.6667, 0.8333, 0.0714], ["N", 0.5, 0.0, 0.0714], ["N", 0.6667, 0.3333, 0.0714], ["N", 0.8333, 0.6667, 0.0714], ["N", 0.8333, 0.1667, 0.0714], ["Ga", 0.0, 0.5, 0.1145], ["Ga", 0.1667, 0.8333, 0.1145], ["Ga", 0.0, 0.0, 0.1145], ["Ga", 0.1667, 0.3333, 0.1145], ["Ga", 0.3333, 0.6667, 0.1145], ["Ga", 0.3333, 0.1667, 0.1145], ["Ga", 0.5, 0.5, 0.1145], ["Ga", 0.6667, 0.8333, 0.1145], ["Ga", 0.5, 0.0, 0.1145], ["Ga", 0.6667, 0.3333, 0.1145], ["Ga", 0.8333, 0.6667, 0.1145], ["Ga", 0.8333, 0.1667, 0.1145], ["N", 0.1667, 0.6667, 0.1286], ["N", 0.3333, 1.0, 0.1286], ["N", 0.1667, 0.1667, 0.1286], ["N", 0.3333, 0.5, 0.1286], ["N", 0.5, 0.8333, 0.1286], ["N", 0.5, 0.3333, 0.1286], ["N", 0.6667, 0.6667, 0.1286], ["N", 0.8333, 1.0, 0.1286], ["N", 0.6667, 0.1667, 0.1286], ["N", 0.8333, 0.5, 0.1286], ["N", 0.0, 0.8333, 0.1286], ["N", 1.0, 0.3333, 0.1286], ["Ga", 0.1667, 0.6667, 0.1718], ["Ga", 0.3333, 1.0, 0.1718], ["Ga", 0.1667, 0.1667, 0.1718], ["Ga", 0.3333, 0.5, 0.1718], ["Ga", 0.5, 0.8333, 0.1718], ["Ga", 0.5, 0.3333, 0.1718], ["Ga", 0.6667, 0.6667, 0.1718], ["Ga", 0.8333, 1.0, 0.1718], ["Ga", 0.6667, 0.1667, 0.1718], ["Ga", 0.8333, 0.5, 0.1718], ["Ga", 0.0, 0.8333, 0.1718], ["Ga", 1.0, 0.3333, 0.1718], ["N", 0.0, 0.5, 0.1859], ["N", 0.1667, 0.8333, 0.1859], ["N", 0.0, 0.0, 0.1859], ["N", 0.1667, 0.3333, 0.1859], ["N", 0.3333, 0.6667, 0.1859], ["N", 0.3333, 0.1667, 0.1859], ["N", 0.5, 0.5, 0.1859], ["N", 0.6667, 0.8333, 0.1859], ["N", 0.5, 0.0, 0.1859], ["N", 0.6667, 0.3333, 0.1859], ["N", 0.8333, 0.6667, 0.1859], ["N", 0.8333, 0.1667, 0.1859], ["Ga", 0.0, 0.5, 0.229], ["Ga", 0.1667, 0.8333, 0.229], ["Ga", 0.0, 0.0, 0.229], ["Ga", 0.1667, 0.3333, 0.229], ["Ga", 0.3333, 0.6667, 0.229], ["Ga", 0.3333, 0.1667, 0.229], ["Ga", 0.5, 0.5, 0.229], ["Ga", 0.6667, 0.8333, 0.229], ["Ga", 0.5, 0.0, 0.229], ["Ga", 0.6667, 0.3333, 0.229], ["Ga", 0.8333, 0.6667, 0.229], ["Ga", 0.8333, 0.1667, 0.229], ["N", 0.1667, 0.6667, 0.2432], ["N", 0.3333, 1.0, 0.2432], ["N", 0.1667, 0.1667, 0.2432], ["N", 0.3333, 0.5, 0.2432], ["N", 0.5, 0.8333, 0.2432], ["N", 0.5, 0.3333, 0.2432], ["N", 0.6667, 0.6667, 0.2432], ["N", 0.8333, 1.0, 0.2432], ["N", 0.6667, 0.1667, 0.2432], ["N", 0.8333, 0.5, 0.2432], ["N", 0.0, 0.8333, 0.2432], ["N", 1.0, 0.3333, 0.2432], ["H", 0.3333, 1.0, 0.2656], ["H", 0.1667, 0.1667, 0.2656], ["H", 0.3333, 0.5, 0.2656], ["H", 0.5, 0.8333, 0.2656], ["H", 0.6667, 0.6667, 0.2656], ["H", 0.6667, 0.1667, 0.2656], ["H", 0.8333, 0.5, 0.2656], ["H", 0.0, 0.8333, 0.2656], ["H", 1.0, 0.3333, 0.2656], ["P", 0.2326, 0.5168, 0.7424], ["O", 0.2988, 0.9212, 0.7509], ["O", 0.8349, 0.7621, 0.9029], ["O", 0.8734, 0.3328, 0.7106], ["O", 0.6243, 0.6465, 0.7735], ["P", 0.8065, 0.1897, 0.6941], ["Zr", 0.9181, 0.4999, 0.737], ["O", 0.6229, 0.3781, 0.8778], ["O", 0.4911, 0.6691, 0.9153], ["O", 0.9709, 0.0212, 0.7516], ["O", 0.0689, 0.8513, 0.8802], ["O", 0.2255, 0.0724, 0.7783], ["Zr", 0.1645, 0.4481, 0.8965], ["O", 0.4738, 0.0557, 0.9622], ["O", 0.8694, 0.1021, 0.7039], ["O", 0.2485, 0.6419, 0.9155], ["Zr", 0.3805, 0.4647, 0.8287], ["O", 0.5639, 0.1932, 0.6502], ["O", 0.9675, 0.8724, 0.7941], ["O", 0.523, 0.5516, 0.72], ["O", 0.7794, 0.9176, 0.7918], ["O", 0.868, 0.426, 0.7788], ["O", 0.4758, 0.9236, 0.6598], ["O", 0.2569, 0.4048, 0.9293], ["O", 0.9868, 0.506, 0.9626], ["Zr", 0.4634, 0.9508, 0.7188], ["O", 0.363, 0.6636, 0.6553], ["O", 0.7957, 0.0391, 0.9102], ["O", 0.0133, 0.9795, 0.9645], ["O", 0.8278, 0.214, 0.6603], ["O", 0.9847, 0.983, 0.6601], ["P", 0.363, 0.937, 0.9432], ["Zr", 0.2724, 0.9226, 0.8686], ["Zr", 0.59, 0.753, 0.7407], ["O", 0.0629, 0.508, 0.8605], ["P", 0.4685, 0.2631, 0.8715], ["O", 0.3084, 0.4466, 0.873], ["Zr", 0.819, 0.4149, 0.8753], ["O", 0.2419, 0.9549, 0.8292], ["O", 0.5682, 0.9169, 0.7493], ["P", 0.1258, 0.129, 0.9506], ["O", 0.5168, 0.5134, 0.6628], ["P", 0.1719, 0.8386, 0.7285], ["O", 0.8131, 0.1793, 0.9542], ["O", 0.1691, 0.383, 0.7608], ["P", 0.9117, 0.7629, 0.8739], ["O", 0.566, 0.6232, 0.8334], ["O", 0.7201, 0.843, 0.9601], ["P", 0.4882, 0.2146, 0.677], ["P", 0.765, 0.4262, 0.8016], ["P", 0.9737, 0.6465, 0.6671], ["O", 0.451, 0.862, 0.9332], ["P", 0.8589, 0.5102, 0.9497], ["O", 0.5124, 0.4753, 0.9581], ["Zr", 0.535, 0.4346, 0.7594], ["O", 0.3676, 0.6464, 0.963], ["O", 0.8344, 0.6412, 0.6555], ["O", 0.6166, 0.3448, 0.7893], ["O", 0.0997, 0.7823, 0.6573], ["O", 0.1118, 0.6751, 0.8148], ["P", 0.8245, 0.1853, 0.9201], ["O", 0.7636, 0.7853, 0.7129], ["Zr", 0.6902, 0.585, 0.6969], ["O", 0.8733, 0.5103, 0.9166], ["Zr", 0.3237, 0.3709, 0.6907], ["O", 0.7213, 0.3822, 0.9602], ["Zr", 0.8558, 0.9147, 0.9294], ["O", 0.3748, 0.3811, 0.7893], ["O", 0.0317, 0.1337, 0.799], ["O", 0.6322, 0.8166, 0.6559], ["O", 0.0738, 0.0953, 0.9193], ["O", 0.12, 0.5576, 0.7419], ["Zr", 0.7438, 0.7262, 0.8113], ["O", 0.7308, 0.5061, 0.7358], ["O", 0.0563, 0.7376, 0.7507], ["O", 0.653, 0.1111, 0.7027], ["O", 0.2011, 0.3433, 0.658], ["O", 0.973, 0.2959, 0.9093], ["O", 0.2389, 0.8346, 0.9624], ["O", 0.9828, 0.5202, 0.6566], ["O", 0.4173, 0.3084, 0.845], ["O", 0.7829, 0.3668, 0.831], ["O", 0.379, 0.3007, 0.7345], ["Zr", 0.4409, 0.4532, 0.9186], ["O", 0.3593, 0.2159, 0.6617], ["P", 0.9376, 0.9951, 0.7849], ["O", 0.2536, 0.4856, 0.7104], ["O", 0.1134, 0.9224, 0.7141], ["Zr", 0.9799, 0.9997, 0.7026], ["O", 0.3163, 0.9723, 0.9154], ["O", 0.2713, 0.1572, 0.9598], ["O", 0.9359, 0.6298, 0.6997], ["O", 0.2536, 0.5556, 0.8241], ["O", 0.2463, 0.7937, 0.7066], ["P", 0.4911, 0.7945, 0.6669], ["Zr", 0.1617, 0.8844, 0.7902], ["O", 0.7319, 0.2264, 0.903], ["O", 0.394, 0.2658, 0.9001], ["O", 0.8626, 0.646, 0.9607], ["P", 0.3888, 0.6988, 0.9314], ["O", 0.4949, 0.7893, 0.7006], ["O", 0.2742, 0.7455, 0.8581], ["O", 0.1496, 0.1882, 0.7115], ["O", 0.7997, 0.5788, 0.8065], ["O", 0.4204, 0.0975, 0.699], ["O", 0.4524, 0.1191, 0.8672], ["P", 0.1727, 0.6209, 0.8375], ["O", 0.5882, 0.3544, 0.6905], ["Zr", 0.193, 0.2106, 0.7577], ["O", 0.0888, 0.2309, 0.966], ["O", 0.8749, 0.6147, 0.8659], ["O", 0.3722, 0.6331, 0.7544], ["O", 0.8614, 0.822, 0.8498]]}, "structure_after_r2scan": {"lattice_angstrom": [[9.567, 5.524, 0.0], [-9.567, 5.524, 0.0], [0.0, 0.0, 45.357]], "sites_fractional": [["Ga", 0.9971, 0.497, 0.6168], ["Ga", 0.1605, 0.8298, 0.6178], ["Ga", 0.9976, 0.9979, 0.6209], ["Ga", 0.1698, 0.3341, 0.6197], ["Ga", 0.3326, 0.6635, 0.6151], ["Ga", 0.3322, 0.1726, 0.6199], ["Ga", 0.5, 0.5037, 0.6221], ["Ga", 0.6649, 0.8347, 0.6156], ["Ga", 0.4996, 0.0005, 0.62], ["Ga", 0.6564, 0.3198, 0.617], ["Ga", 0.8281, 0.6632, 0.6144], ["Ga", 0.8332, 0.1692, 0.6207], ["N", 0.1649, 0.6655, 0.6038], ["N", 0.3304, 0.0008, 0.6071], ["N", 0.164, 0.1633, 0.6052], ["N", 0.3355, 0.4985, 0.6037], ["N", 0.4977, 0.8351, 0.6025], ["N", 0.4983, 0.3365, 0.6047], ["N", 0.6636, 0.6665, 0.6039], ["N", 0.8341, 0.0036, 0.6056], ["N", 0.6671, 0.16, 0.6035], ["N", 0.8254, 0.4909, 0.6038], ["N", 0.9964, 0.8326, 0.6035], ["N", 0.001, 0.3324, 0.6054], ["Ga", 0.1667, 0.6668, 0.5609], ["Ga", 0.3337, 0.0008, 0.5625], ["Ga", 0.1663, 0.1661, 0.5622], ["Ga", 0.3342, 0.4989, 0.5614], ["Ga", 0.4998, 0.8343, 0.5606], ["Ga", 0.4995, 0.3346, 0.5619], ["Ga", 0.6647, 0.6656, 0.5611], ["Ga", 0.8344, 0.0016, 0.5621], ["Ga", 0.6671, 0.165, 0.5612], ["Ga", 0.8318, 0.4978, 0.5609], ["Ga", 0.0, 0.8347, 0.561], ["Ga", 0.0004, 0.3324, 0.562], ["N", 0.0, 0.5, 0.5472], ["N", 0.1667, 0.8333, 0.5472], ["N", 0.0, 0.0, 0.5472], ["N", 0.1667, 0.3333, 0.5472], ["N", 0.3333, 0.6667, 0.5472], ["N", 0.3333, 0.1667, 0.5472], ["N", 0.5, 0.5, 0.5472], ["N", 0.6667, 0.8333, 0.5472], ["N", 0.5, 0.0, 0.5472], ["N", 0.6667, 0.3333, 0.5472], ["N", 0.8333, 0.6667, 0.5472], ["N", 0.8333, 0.1667, 0.5472], ["Ga", 0.0, 0.5, 0.5041], ["Ga", 0.1667, 0.8333, 0.5041], ["Ga", 0.0, 0.0, 0.5041], ["Ga", 0.1667, 0.3333, 0.5041], ["Ga", 0.3333, 0.6667, 0.5041], ["Ga", 0.3333, 0.1667, 0.5041], ["Ga", 0.5, 0.5, 0.5041], ["Ga", 0.6667, 0.8333, 0.5041], ["Ga", 0.5, 0.0, 0.5041], ["Ga", 0.6667, 0.3333, 0.5041], ["Ga", 0.8333, 0.6667, 0.5041], ["Ga", 0.8333, 0.1667, 0.5041], ["N", 0.1667, 0.6667, 0.49], ["N", 0.3333, 1.0, 0.49], ["N", 0.1667, 0.1667, 0.49], ["N", 0.3333, 0.5, 0.49], ["N", 0.5, 0.8333, 0.49], ["N", 0.5, 0.3333, 0.49], ["N", 0.6667, 0.6667, 0.49], ["N", 0.8333, 1.0, 0.49], ["N", 0.6667, 0.1667, 0.49], ["N", 0.8333, 0.5, 0.49], ["N", 0.0, 0.8333, 0.49], ["N", 1.0, 0.3333, 0.49], ["Ga", 0.1667, 0.6667, 0.4468], ["Ga", 0.3333, 1.0, 0.4468], ["Ga", 0.1667, 0.1667, 0.4468], ["Ga", 0.3333, 0.5, 0.4468], ["Ga", 0.5, 0.8333, 0.4468], ["Ga", 0.5, 0.3333, 0.4468], ["Ga", 0.6667, 0.6667, 0.4468], ["Ga", 0.8333, 1.0, 0.4468], ["Ga", 0.6667, 0.1667, 0.4468], ["Ga", 0.8333, 0.5, 0.4468], ["Ga", 0.0, 0.8333, 0.4468], ["Ga", 1.0, 0.3333, 0.4468], ["N", 0.0, 0.5, 0.4327], ["N", 0.1667, 0.8333, 0.4327], ["N", 0.0, 0.0, 0.4327], ["N", 0.1667, 0.3333, 0.4327], ["N", 0.3333, 0.6667, 0.4327], ["N", 0.3333, 0.1667, 0.4327], ["N", 0.5, 0.5, 0.4327], ["N", 0.6667, 0.8333, 0.4327], ["N", 0.5, 0.0, 0.4327], ["N", 0.6667, 0.3333, 0.4327], ["N", 0.8333, 0.6667, 0.4327], ["N", 0.8333, 0.1667, 0.4327], ["Ga", 0.0, 0.5, 0.3896], ["Ga", 0.1667, 0.8333, 0.3896], ["Ga", 0.0, 0.0, 0.3896], ["Ga", 0.1667, 0.3333, 0.3896], ["Ga", 0.3333, 0.6667, 0.3896], ["Ga", 0.3333, 0.1667, 0.3896], ["Ga", 0.5, 0.5, 0.3896], ["Ga", 0.6667, 0.8333, 0.3896], ["Ga", 0.5, 0.0, 0.3896], ["Ga", 0.6667, 0.3333, 0.3896], ["Ga", 0.8333, 0.6667, 0.3896], ["Ga", 0.8333, 0.1667, 0.3896], ["N", 0.1667, 0.6667, 0.3754], ["N", 0.3333, 1.0, 0.3754], ["N", 0.1667, 0.1667, 0.3754], ["N", 0.3333, 0.5, 0.3754], ["N", 0.5, 0.8333, 0.3754], ["N", 0.5, 0.3333, 0.3754], ["N", 0.6667, 0.6667, 0.3754], ["N", 0.8333, 1.0, 0.3754], ["N", 0.6667, 0.1667, 0.3754], ["N", 0.8333, 0.5, 0.3754], ["N", 0.0, 0.8333, 0.3754], ["N", 1.0, 0.3333, 0.3754], ["H", 0.3333, 1.0, 0.353], ["H", 0.1667, 0.1667, 0.353], ["H", 0.3333, 0.5, 0.353], ["H", 0.5, 0.8333, 0.353], ["H", 0.6667, 0.6667, 0.353], ["H", 0.6667, 0.1667, 0.353], ["H", 0.8333, 0.5, 0.353], ["H", 0.0, 0.8333, 0.353], ["H", 1.0, 0.3333, 0.353], ["Ga", 0.0008, 0.5022, 0.0026], ["Ga", 0.1734, 0.8347, 0.0009], ["Ga", 0.9995, 0.9973, 0.0051], ["Ga", 0.1626, 0.3269, 0.0017], ["Ga", 0.3364, 0.6673, 0.0015], ["Ga", 0.3304, 0.1676, 0.0002], ["Ga", 0.5025, 0.5001, 0.9972], ["Ga", 0.6716, 0.8359, 0.9984], ["Ga", 0.5005, 0.0089, 0.0009], ["Ga", 0.6714, 0.339, 0.9992], ["Ga", 0.8347, 0.6653, 0.0007], ["Ga", 0.8363, 0.1719, 0.9959], ["N", 0.1705, 0.6675, 0.0148], ["N", 0.3328, 0.004, 0.0154], ["N", 0.1676, 0.1649, 0.0169], ["N", 0.3331, 0.496, 0.0132], ["N", 0.5048, 0.8402, 0.0129], ["N", 0.5007, 0.332, 0.0128], ["N", 0.6676, 0.6675, 0.0134], ["N", 0.8344, 0.0064, 0.0137], ["N", 0.6718, 0.1714, 0.0127], ["N", 0.834, 0.5012, 0.0163], ["N", 0.0033, 0.8298, 0.0147], ["N", 0.9985, 0.3333, 0.0138], ["Ga", 0.1672, 0.6668, 0.0577], ["Ga", 0.3331, 0.001, 0.0578], ["Ga", 0.1678, 0.167, 0.0587], ["Ga", 0.3338, 0.4988, 0.0568], ["Ga", 0.5016, 0.8351, 0.0567], ["Ga", 0.5003, 0.3333, 0.0563], ["Ga", 0.6664, 0.6665, 0.0566], ["Ga", 0.8323, 0.0016, 0.0569], ["Ga", 0.6684, 0.1681, 0.0564], ["Ga", 0.8328, 0.5, 0.0581], ["Ga", 0.0004, 0.8316, 0.0577], ["Ga", 0.9988, 0.3322, 0.057], ["N", 0.0, 0.5, 0.0714], ["N", 0.1667, 0.8333, 0.0714], ["N", 0.0, 0.0, 0.0714], ["N", 0.1667, 0.3333, 0.0714], ["N", 0.3333, 0.6667, 0.0714], ["N", 0.3333, 0.1667, 0.0714], ["N", 0.5, 0.5, 0.0714], ["N", 0.6667, 0.8333, 0.0714], ["N", 0.5, 0.0, 0.0714], ["N", 0.6667, 0.3333, 0.0714], ["N", 0.8333, 0.6667, 0.0714], ["N", 0.8333, 0.1667, 0.0714], ["Ga", 0.0, 0.5, 0.1145], ["Ga", 0.1667, 0.8333, 0.1145], ["Ga", 0.0, 0.0, 0.1145], ["Ga", 0.1667, 0.3333, 0.1145], ["Ga", 0.3333, 0.6667, 0.1145], ["Ga", 0.3333, 0.1667, 0.1145], ["Ga", 0.5, 0.5, 0.1145], ["Ga", 0.6667, 0.8333, 0.1145], ["Ga", 0.5, 0.0, 0.1145], ["Ga", 0.6667, 0.3333, 0.1145], ["Ga", 0.8333, 0.6667, 0.1145], ["Ga", 0.8333, 0.1667, 0.1145], ["N", 0.1667, 0.6667, 0.1286], ["N", 0.3333, 1.0, 0.1286], ["N", 0.1667, 0.1667, 0.1286], ["N", 0.3333, 0.5, 0.1286], ["N", 0.5, 0.8333, 0.1286], ["N", 0.5, 0.3333, 0.1286], ["N", 0.6667, 0.6667, 0.1286], ["N", 0.8333, 1.0, 0.1286], ["N", 0.6667, 0.1667, 0.1286], ["N", 0.8333, 0.5, 0.1286], ["N", 0.0, 0.8333, 0.1286], ["N", 1.0, 0.3333, 0.1286], ["Ga", 0.1667, 0.6667, 0.1718], ["Ga", 0.3333, 1.0, 0.1718], ["Ga", 0.1667, 0.1667, 0.1718], ["Ga", 0.3333, 0.5, 0.1718], ["Ga", 0.5, 0.8333, 0.1718], ["Ga", 0.5, 0.3333, 0.1718], ["Ga", 0.6667, 0.6667, 0.1718], ["Ga", 0.8333, 1.0, 0.1718], ["Ga", 0.6667, 0.1667, 0.1718], ["Ga", 0.8333, 0.5, 0.1718], ["Ga", 0.0, 0.8333, 0.1718], ["Ga", 1.0, 0.3333, 0.1718], ["N", 0.0, 0.5, 0.1859], ["N", 0.1667, 0.8333, 0.1859], ["N", 0.0, 0.0, 0.1859], ["N", 0.1667, 0.3333, 0.1859], ["N", 0.3333, 0.6667, 0.1859], ["N", 0.3333, 0.1667, 0.1859], ["N", 0.5, 0.5, 0.1859], ["N", 0.6667, 0.8333, 0.1859], ["N", 0.5, 0.0, 0.1859], ["N", 0.6667, 0.3333, 0.1859], ["N", 0.8333, 0.6667, 0.1859], ["N", 0.8333, 0.1667, 0.1859], ["Ga", 0.0, 0.5, 0.229], ["Ga", 0.1667, 0.8333, 0.229], ["Ga", 0.0, 0.0, 0.229], ["Ga", 0.1667, 0.3333, 0.229], ["Ga", 0.3333, 0.6667, 0.229], ["Ga", 0.3333, 0.1667, 0.229], ["Ga", 0.5, 0.5, 0.229], ["Ga", 0.6667, 0.8333, 0.229], ["Ga", 0.5, 0.0, 0.229], ["Ga", 0.6667, 0.3333, 0.229], ["Ga", 0.8333, 0.6667, 0.229], ["Ga", 0.8333, 0.1667, 0.229], ["N", 0.1667, 0.6667, 0.2432], ["N", 0.3333, 1.0, 0.2432], ["N", 0.1667, 0.1667, 0.2432], ["N", 0.3333, 0.5, 0.2432], ["N", 0.5, 0.8333, 0.2432], ["N", 0.5, 0.3333, 0.2432], ["N", 0.6667, 0.6667, 0.2432], ["N", 0.8333, 1.0, 0.2432], ["N", 0.6667, 0.1667, 0.2432], ["N", 0.8333, 0.5, 0.2432], ["N", 0.0, 0.8333, 0.2432], ["N", 1.0, 0.3333, 0.2432], ["H", 0.3333, 1.0, 0.2656], ["H", 0.1667, 0.1667, 0.2656], ["H", 0.3333, 0.5, 0.2656], ["H", 0.5, 0.8333, 0.2656], ["H", 0.6667, 0.6667, 0.2656], ["H", 0.6667, 0.1667, 0.2656], ["H", 0.8333, 0.5, 0.2656], ["H", 0.0, 0.8333, 0.2656], ["H", 1.0, 0.3333, 0.2656], ["P", 0.2339, 0.5219, 0.7416], ["O", 0.3009, 0.9281, 0.7512], ["O", 0.8265, 0.7616, 0.9028], ["O", 0.8692, 0.3392, 0.7097], ["O", 0.6278, 0.6568, 0.7734], ["P", 0.8091, 0.1953, 0.6939], ["Zr", 0.9182, 0.5061, 0.7367], ["O", 0.628, 0.3816, 0.8757], ["O", 0.49, 0.6816, 0.9143], ["O", 0.9738, 0.029, 0.7522], ["O", 0.0648, 0.8553, 0.882], ["O", 0.2291, 0.0783, 0.7791], ["Zr", 0.1635, 0.4528, 0.8973], ["O", 0.473, 0.0604, 0.9624], ["O", 0.878, 0.1145, 0.7045], ["O", 0.2438, 0.6469, 0.9159], ["Zr", 0.3808, 0.4694, 0.8297], ["O", 0.5715, 0.2034, 0.6513], ["O", 0.9698, 0.8784, 0.7942], ["O", 0.5244, 0.5575, 0.72], ["O", 0.7854, 0.9285, 0.7932], ["O", 0.8711, 0.4341, 0.7784], ["O", 0.4749, 0.9279, 0.6592], ["O", 0.2591, 0.4175, 0.9309], ["O", 0.9862, 0.5081, 0.9623], ["Zr", 0.465, 0.9569, 0.719], ["O", 0.3641, 0.6679, 0.6554], ["O", 0.7961, 0.0433, 0.9098], ["O", 0.0159, 0.9836, 0.9641], ["O", 0.8314, 0.217, 0.6601], ["O", 0.9863, 0.989, 0.6606], ["P", 0.3599, 0.9457, 0.943], ["Zr", 0.2693, 0.929, 0.8699], ["Zr", 0.5896, 0.7587, 0.7403], ["O", 0.0637, 0.5142, 0.8614], ["P", 0.4718, 0.27, 0.8719], ["O", 0.3126, 0.4549, 0.8748], ["Zr", 0.8241, 0.4204, 0.8747], ["O", 0.2318, 0.958, 0.8311], ["O", 0.5702, 0.9235, 0.7493], ["P", 0.1274, 0.1339, 0.9504], ["O", 0.5204, 0.5199, 0.6624], ["P", 0.1737, 0.8437, 0.7291], ["O", 0.812, 0.181, 0.9542], ["O", 0.1727, 0.3903, 0.7607], ["P", 0.9092, 0.7665, 0.8744], ["O", 0.5679, 0.6257, 0.8337], ["O", 0.7226, 0.8495, 0.9598], ["P", 0.4894, 0.2199, 0.6771], ["P", 0.7698, 0.4351, 0.8015], ["P", 0.9746, 0.6516, 0.6672], ["O", 0.4453, 0.8729, 0.9303], ["P", 0.859, 0.5141, 0.9495], ["O", 0.5172, 0.4887, 0.958], ["Zr", 0.5399, 0.4438, 0.7601], ["O", 0.3764, 0.6667, 0.9626], ["O", 0.8346, 0.6447, 0.6556], ["O", 0.6206, 0.3524, 0.7895], ["O", 0.1003, 0.7872, 0.6572], ["O", 0.1123, 0.6789, 0.8154], ["P", 0.8235, 0.1888, 0.9201], ["O", 0.7632, 0.7916, 0.7127], ["Zr", 0.6915, 0.5928, 0.6967], ["O", 0.8736, 0.5162, 0.9165], ["Zr", 0.3288, 0.3751, 0.691], ["O", 0.7208, 0.3864, 0.9599], ["Zr", 0.8576, 0.9195, 0.929], ["O", 0.3778, 0.3904, 0.79], ["O", 0.0379, 0.1416, 0.7996], ["O", 0.6328, 0.8229, 0.656], ["O", 0.0772, 0.1028, 0.9189], ["O", 0.1186, 0.559, 0.7403], ["Zr", 0.7447, 0.7338, 0.8114], ["O", 0.7322, 0.5137, 0.7357], ["O", 0.0593, 0.7426, 0.7513], ["O", 0.6552, 0.1115, 0.702], ["O", 0.2072, 0.3467, 0.6581], ["O", 0.9722, 0.2998, 0.9096], ["O", 0.238, 0.8394, 0.9622], ["O", 0.983, 0.525, 0.6568], ["O", 0.414, 0.3109, 0.8458], ["O", 0.7904, 0.3758, 0.8306], ["O", 0.3838, 0.3078, 0.7359], ["Zr", 0.4418, 0.4659, 0.9187], ["O", 0.3599, 0.217, 0.6612], ["P", 0.9425, 0.0032, 0.7855], ["O", 0.2568, 0.4893, 0.71], ["O", 0.1142, 0.9262, 0.7146], ["Zr", 0.9841, 0.0075, 0.7031], ["O", 0.3094, 0.9875, 0.9168], ["O", 0.2733, 0.1642, 0.9597], ["O", 0.9395, 0.6385, 0.6998], ["O", 0.2551, 0.5617, 0.8256], ["O", 0.2479, 0.7987, 0.7071], ["P", 0.4911, 0.8, 0.6668], ["Zr", 0.1642, 0.8909, 0.791], ["O", 0.7314, 0.2308, 0.9032], ["O", 0.4062, 0.281, 0.901], ["O", 0.864, 0.6503, 0.9606], ["P", 0.3875, 0.7101, 0.9306], ["O", 0.4941, 0.7951, 0.7005], ["O", 0.2734, 0.7533, 0.8591], ["O", 0.1557, 0.1933, 0.7122], ["O", 0.8027, 0.5871, 0.8063], ["O", 0.4222, 0.1021, 0.699], ["O", 0.4508, 0.1238, 0.868], ["P", 0.1737, 0.6277, 0.8385], ["O", 0.5808, 0.3599, 0.6915], ["Zr", 0.1976, 0.2185, 0.7588], ["O", 0.0888, 0.2347, 0.9658], ["O", 0.8757, 0.62, 0.8657], ["O", 0.3718, 0.6408, 0.7535], ["O", 0.8626, 0.8283, 0.8501]]}, "definitions": "The barrier for holes is the channel's valence edge less the insulator's, and that for electrons is the insulator's conduction edge less the channel's. By our own rule, the glass's valence edge passes over one filled level for every 20 anions, which in oxides usually puts it 0.2 to 0.7 eV under the highest, and with nitrogen can put it further. Its conduction edge passes over up to as many empty levels that are spread over fewer than ten atoms.", "run_times": ["r²SCAN and HSE06 on the channel's crystal (4 atoms): 11 s on 16 vCPUs (Intel Xeon).", "melt, quench and vibrations of the glass with PET-MAD, 6 runs (104 atoms): 822 to 900 s each on 4 vCPUs (Intel Xeon).", "r²SCAN relaxation of the glass in the DFT code, 6 runs (104 atoms): 122 to 902 s each on 16 vCPUs (AMD EPYC, Intel Xeon).", "levels of the glass in the DFT code, once with HSE06 and twice with dielectric-dependent PBE0, 6 runs (104 atoms): 188 to 591 s each on 16 vCPUs (AMD EPYC, Intel Xeon).", "melt and quench of the insulator on the channel with PET-MAD, 10 runs (281 atoms): 663 to 1,721 s each on 16 vCPUs (AMD EPYC, Intel Xeon).", "r²SCAN relaxation of the stack in the DFT code, 10 runs (371 atoms): 342 to 824 s each on 16 vCPUs (AMD EPYC, Intel Xeon)."]}